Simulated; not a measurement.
{"formula": "AgIn5Se8", "space_group": "P-42m", "property": "effective masses", "method": {"name": "r²SCAN+rVV10 without spin–orbit coupling or phonons, as the bare bands' conductivity masses, averaged over each edge's carriers at 300 K", "program": "The DFT code and BoltzTraP2 26.3.1"}, "notes": ["A carrier's mass is the harmonic mean over directions.", "The distance to the next band is the least at one k-point, among the states within 0.1 eV of the edge.", "Spin–orbit coupling splits a degenerate valence top, and can make the holes' density-of-states mass lighter.", "The remaining notes are on the crystal's structure and ground state.", "A real form can lie above another if it is made at high pressure or temperature. DFT can also misrank two forms, as r²SCAN puts rutile above anatase, and hcp Co above bcc.", "r²SCAN+rVV10 puts Cu's and Ag's filled d levels too high, so such a compound's gap is typically 0.6 to 1.1 eV too narrow, and can close."], "caution": "Some of these results are doubtful; see the notes after them.", "values": {"electron_mass_mₑ": 0.14, "electron_masses_by_direction_mₑ": {"in the ab plane": 0.13, "along c": 0.15}, "electron_density_of_states_mass_mₑ": 0.13, "effective_density_of_conduction_states_at_300_K_per_cm3": 1.2e+18, "conduction_bottom_at": "Γ", "distance_to_the_next_conduction_band_eV": 1.19, "hole_mass_mₑ": 1.3, "hole_masses_by_direction_mₑ": {"in the ab plane": 0.9, "along c": 37}, "hole_density_of_states_mass_mₑ": 5.3, "effective_density_of_valence_states_at_300_K_per_cm3": 3e+20, "valence_top_at": "A", "distance_to_the_next_valence_band_eV": 0.0}, "structure": {"cell": {"a": 5.799, "c": 11.761}, "sites": [["Ag", "1a", 0, 0, 0], ["In", "1b", 0.5, 0.5, 0.5], ["In", "4m", 0, 0.5, 0.2453], ["Se", "4n", 0.225, 0.225, 0.3883], ["Se", "4n", 0.2754, 0.2754, 0.8836]], "relaxed_in": "r²SCAN+rVV10", "starting_structure": "a measured one from the Crystallography Open Database"}, "ground_state": {"method": "r²SCAN+rVV10", "program": "dft", "energy_above_hull_meV_per_atom": 6, "magnetic_order": "none"}, "notes_on_the_results": {"notes": ["Two bands meet at the valence top.", "The gap of these bands, 0.64 eV, is well under HSE06's with spin–orbit coupling, 1.18, so a light band's mass is probably too light.", "The remaining notes are on the crystal's structure and ground state.", "The crystal lies 6 meV per atom above another structure of this formula, one built by analogy with a form of AgIn₅S₈, in space group F-43m."], "on_the_method": {"known_error": "These bands' gap is far from HSE06's, which our tests don't cover, and a light band's mass can then be off by a factor of two or more."}}, "run_times": {"this_property": ["r²SCAN+rVV10 single point with band energies, 6 runs (14 atoms, 64 k-points): from 8 s (bands at 24 k-points) to 57 s (bands at 320 k-points) on 16 vCPUs (AMD EPYC), summing to 4.0 min.", "r²SCAN+rVV10 single point with band energies (14 atoms, 64 k-points, bands at 1 k-point): 19 s on 4 vCPUs (AMD EPYC).", "BoltzTraP2, band interpolation and Boltzmann transport (14 atoms, 4 bands, 606 irreducible k-points): 9 s on 4 vCPUs (AMD EPYC).", "Together these used 65 vCPU-minutes."]}}